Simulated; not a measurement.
{"formula": "BeSe", "space_group": "P6_3mc", "property": "point defect", "of": {"defect": "Be vacancy"}, "method": {"name": "r²SCAN supercell at one k-point, searched from several starting structures in PBEsol, corrected for its size, and set against HSE06's band edges", "program": "VASP 6.6.1, with our DFT code for the band edges and the permittivity, and pydefect 0.10.1 for the correction", "known_error": "This sort of defect wasn't checked systematically, but donors' levels deeper than 0.1 eV were 0.4 eV from measured ones on average, and anion vacancies' 0.6 eV, and localised holes were up to 0.8 eV too deep; formation energies were 0.5 eV off for Schottky and Frenkel pairs, nearly all in halides, and a like calculation of neutral oxygen vacancies was 0.8 eV off."}, "notes": ["Charges from +4 to −2 were calculated, in a supercell of 56 atoms whose images lie 9.6 Å apart. There, at one mean-value k-point, away from Γ, VASP relaxed 38 defect structures with PBEsol, and then, with r²SCAN, the best at each charge that the defect held. A relaxation stops, often at its first step in the second functional, once it is predicted to gain under 4 meV more in the first or 8 meV in the second, and that gain is counted. One that runs out of steps may have up to 50 meV left. The size correction (after Kumagai and Oba) uses a static permittivity of 7.3 to 7.7 by axis.", "At a charge of 0 or above, the vacancy's holes can bond the anions around it in many ways. So further starting structures brought those anions together, or moved one towards the empty site. The most promising new structures, if any, were also relaxed in r²SCAN, and count where it finds them clearly lower. A still lower one isn't ruled out.", "The remaining notes are on the crystal's structure and ground state.", "The gap in r²SCAN is typically 20 to 30% too narrow, by our tests."], "caution": "Some of these results are doubtful; see the notes after them.", "structure": {"cell": {"a": 3.64, "c": 6.004}, "sites": [["Be", "2b", "1/3", "2/3", 0], ["Se", "2b", "1/3", "2/3", 0.3738]], "relaxed_in": "r²SCAN", "starting_structure": "a calculated one from the Alexandria database"}, "values": {"host_band_gap_eV": 4.12, "stable_charges": [0, -1, -2], "further_charges_may_be_stable": true, "transition_levels": [{"charges": "0/-1", "above_valence_band_eV": null, "below_conduction_band_eV": null}, {"charges": "-1/-2", "above_valence_band_eV": 1.45, "below_conduction_band_eV": 2.67, "kind": "hole localised at the defect"}], "formation_energy_with_fermi_level_at_valence_band_top_eV": {"+2": 2.81, "0": null, "-1": 2.64, "-2": 4.09}, "formation_energy_with_fermi_level_in_mid_gap_eV": -0.03, "growth_for_these_energies": {"favours_the_defect": "most", "chemical_potentials_from_elements_at_0_K_eV": {"Be": -1.86}, "in_equilibrium_with": ["elemental Se"]}, "opposite_growth": {"chemical_potentials_from_elements_at_0_K_eV": {"Be": 0.0}, "in_equilibrium_with": ["elemental Be"], "adds_to_formation_energy_eV": 1.86}, "unpaired_electrons": {"-1": 1, "-2": 0}}, "ground_state": {"method": "r²SCAN", "program": "our DFT code", "energy_above_hull_meV_per_atom": 7, "magnetic_order": "none"}, "notes_on_the_results": {"notes": ["Aligned by the mean electrostatic potential, HSE06's valence-band top lies 0.32 eV below r²SCAN's, and its conduction-band bottom 0.09 eV above r²SCAN's, whose gap is 3.71 eV with the supercell's settings. Unless it is said below, a deep level stays put while those edges move, so its depth changes by that edge's shift.", "The level (0/−1) isn't given: a further hole may well be held like the one before it, but this method can't show how deeply. At the level (−1/−2) the hole is localised on a single Se (one with 3 Be neighbours). Its energy is taken from the orbital that it empties, in the distorted cell with that orbital filled, since r²SCAN would spread it out, and moves with the valence-band top from r²SCAN to HSE06. In our tests holes that spread this far over their neighbours came out 0.2 to 0.3 eV too deep in a cell of the usual size. It isn't known whether the defect can turn positive.", "At a charge of −2, its 4 nearest Se (at first 2.24 Å away) move about 0.05 Å outwards. At a charge of −1 the defect has the localised hole. 49% of its orbital is on one Se, with 16% in all on two more Se nearby. The first Se's 3 bonds to Be, of 2.17 Å, lengthen by 0.06 Å.", "At a charge of +2 it or the atoms near it can rearrange, but the best such structure that was found misses being stable by 0.36 eV where it comes nearest: one Se atom nearby moves 2.6 Å, into the empty site, and then has 3 Se at 2.47 to 2.52 Å.", "The following capture's numbers are only for information, and aren't settled, since the carrier is loosely trapped, and in GaN such a one's emission came out 0.8 eV too low. At a charge of −1 the defect can capture an electron from the conduction-band bottom, which frees 2.67 eV. The atoms then move, by 1.2 amu^½ Å in mass-weighted distance, and give 0.24 eV to phonons, so the emission peaks at 2.43 eV. Of that relaxation, 0.08 eV is the correction for the cell's size, mostly for the ions' polarisation beyond it. The motion and its forces are only those within the cell. By the forces that set off that motion, the phonons' mean energy is 59 meV, and so the Huang–Rhys factor is 4.1. That makes the band 0.28 eV wide at half its height in the cold, and 0.31 eV at 300 K. The two states' parabolas cross 6.1 eV up, which is the classical barrier to capture without light. Any error in HSE06's gap passes into these energies.", "These further numbers aren't settled. A state at a charge of 0 isn't counted, since this method can't put a further, loosely held hole on the same footing as the trapped first one. If it is counted, then by r²SCAN's own states, at +4, +3, +2, +1, 0, −1 and −2, without the trapped one, (+2/0) lies 0.01 eV above the valence-band top, and (0/−1) lies 0.33 eV above the valence-band top. A carrier in a wide orbital is counted from its band edge there, and moves with it from r²SCAN to HSE06. The energy of so spread a hole depends on the cell. At its one k-point, the perfect crystal's highest filled level lies 0.21 eV below the valence-band top.", "These numbers aren't settled, and are only for information. With the Fermi level at the valence-band top, the formation energy came out at 2.45 eV or less at a charge of 0. A bound isn't a run's energy, but that of the next charge with a weakly bound carrier added.", "With the Fermi level less than 2.08 eV below the conduction-band bottom its energy is below zero, so it would form until it had pushed the Fermi level back.", "Only the nearest neighbours are listed, so longer bonds may be left out. HSE06 often makes so wide a gap too narrow, by a few tenths of an eV or, in the widest, by over 2 eV, so levels may lie further from one edge or both than is given, and one just inside the true gap may be missed. The edges' error also passes into the formation energies of charged states, and of those with a shallow or localised carrier.", "The remaining notes are on the crystal's structure and ground state.", "The crystal lies 7 meV per atom above another structure of this formula, one from the Materials Project in space group F-43m."]}, "run_times": {"this_property": ["Our DFT code, r²SCAN single point (4 atoms, 196 k-points): 4 s on 4 vCPUs (Intel Xeon).", "Our DFT code, HSE06 single point with band energies (4 atoms, 75 k-points, bands at 4 k-points): 7 s on 16 vCPUs (AMD EPYC).", "Our DFT code, r²SCAN single point with band energies (4 atoms, 320 k-points, bands at 4 k-points): 4 s on 4 vCPUs (Intel Xeon).", "Our DFT code, r²SCAN DFPT Γ-point phonons, permittivity and Born charges with their ground state (4 atoms, 196 k-points, further k-points of its own for the field's response): 19 s on 4 vCPUs (AMD EPYC).", "pydefect, finite-size charge corrections, 46 runs: 2 to 5 s each on 4 vCPUs, summing to 2.2 min.", "Its runs, timed or not, include those on the perfect crystal, and any on an element, but not those behind its hull of competing phases."]}}